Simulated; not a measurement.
{"formula": "Ag2GeO3", "space_group": "P2_12_12_1", "property": "point defect", "of": {"defect": "As on Ge's site"}, "method": {"name": "r²SCAN supercell at one k-point, searched from several starting structures in PBEsol, relaxed in VASP, given its energies by single points in our DFT code, corrected for its size, and set against HSE06's band edges", "program": "VASP 6.6.1 for the supercells' structures, with our DFT code for their energies, our DFT code for the band edges and the permittivity, and pydefect 0.10.1 for the correction", "known_error": "Twenty donors' levels were 0.15 eV from measured ones on average, but the seven deeper than 0.1 eV were 0.4 off and the worst 1.4; formation energies were 0.5 eV off for Schottky and Frenkel pairs, nearly all in halides, and a like calculation of neutral oxygen vacancies was 0.8 eV off. All those tests but the oxygen vacancies' had VASP's energies for the supercells, and not our DFT code's. The cells weren't relaxed again in our DFT code, which would usually change the energies only slightly."}, "notes": ["Charges from +1 to −1 were calculated, in a supercell of 96 atoms whose images lie 11.6 Å apart. There, at one mean-value k-point, away from Γ, VASP relaxed nine defect structures with PBEsol, and then, with r²SCAN, the best at each charge that the defect held. A relaxation stops, often at its first step in the second functional, once it is predicted to gain under 4 meV more in the first or 8 meV in the second, and that gain is counted. One that runs out of steps may have up to 50 meV left. The size correction (after Kumagai and Oba) uses a static permittivity of 9.2 to 9.7 by axis, from our DFT code's perturbation theory with r²SCAN. That functional gives this crystal a direct gap of only 0.51 eV, so the permittivity is a rough one, from a coarse k-mesh that avoids the points of high symmetry.", "Only the nearest neighbours are listed, so longer bonds may be left out.", "The remaining notes are on the crystal's structure and ground state.", "r²SCAN puts Cu's and Ag's filled d levels too high, so such a compound's gap is typically 0.8 to 1.5 eV too narrow, and can close."], "caution": "Some of these results are doubtful; see the notes after them.", "structure": {"cell": {"a": 4.655, "b": 6.985, "c": 10.569}, "sites": [["Ag", "4a", 0.0174, 0.1039, 0.2729], ["Ag", "4a", 0.0905, 0.1292, 0.6245], ["Ge", "4a", 0.019, 0.6319, 0.5646], ["O", "4a", 0.1516, 0.9154, 0.959], ["O", "4a", 0.1945, 0.6436, 0.7107], ["O", "4a", 0.2279, 0.3282, 0.9404]], "relaxed_in": "r²SCAN", "starting_structure": "a calculated one from the Materials Project"}, "values": {"host_band_gap_eV": 1.31, "stable_charges": [1, 0], "transition_levels": [{"charges": "+1/0", "above_valence_band_eV": 1.23, "below_conduction_band_eV": 0.08, "kind": "shallow donor"}], "formation_energy_with_fermi_level_at_valence_band_top_eV": {"+1": -0.11, "0": 1.12}, "formation_energy_with_fermi_level_in_mid_gap_eV": 0.55, "growth_for_these_energies": {"chemical_potentials_from_elements_at_0_K_eV": {"As": -4.29, "Ge": -4.7}, "in_equilibrium_with": ["the phases into which the crystal would decompose, in its place", "solid GeO₂ from the Materials Project", "solid Ag₃AsO₄ from the Materials Project", "solid Ag₅GeO₄ from the Materials Project"]}}, "ground_state": {"method": "r²SCAN", "program": "our DFT code", "energy_above_hull_meV_per_atom": 15, "magnetic_order": "none"}, "notes_on_the_results": {"notes": ["Aligned by the mean electrostatic potential, HSE06's valence-band top lies 0.71 eV below r²SCAN's, and its conduction-band bottom 0.19 eV above r²SCAN's, whose gap is 0.41 eV with the supercell's settings. Unless it is said below, a deep level stays put while those edges move, so its depth changes by that edge's shift.", "The formation energies and levels are from single points in our DFT code with r²SCAN, at the same k-point, on the structures that VASP relaxed: the perfect cell's and the defect's at charges of +1 and −1. The elements' energies are our DFT code's too, as the chemical potentials are. The structures, the spins, the orbitals that decide which states count and the band masses are VASP's. So are r²SCAN's own gap and band edges above.", "The level (+1/0) is shallow: no deeper state of its electron was found by a search that began in PBEsol, and a hydrogen-like model with a calculated band mass of 0.55 free-electron masses binds it by roughly 0.085 eV.", "At a charge of +1, it has 4 O at 1.68 to 1.74 Å, where Ge had 4 O at 1.73 to 1.79 Å.", "By these energies the crystal can't form from O₂ at 1000 K and 1 bar (−1.10 eV for O), so, of the growths that its competing phases allow, the one that needs the least of that gas is taken, whether or not it is the best. These energies put the crystal 15 meV per atom above its competing phases of other formulas, which is within the functional's error, so it is taken as level with them, which narrows the chemical potentials' range or fixes them.", "At a charge of −1 the extra electrons spread widely from each of the search's usual starting structures that settled in PBEsol, whose conduction band lies too low. So four distorted starting structures were relaxed again at a k-point where that band lies 0.51 eV higher. The lowest structure that kept those electrons localised was relaxed in r²SCAN at the usual k-point, and kept them there too.", "With the Fermi level at the valence-band top, the formation energy is 3.57 eV at a charge of −1. By these runs that charge is never stable, and in a larger cell the defect may not keep it.", "With the Fermi level less than 0.11 eV above the valence-band top its energy is below zero, so it would form until it had pushed the Fermi level back."]}, "run_times": {"this_property": ["Our DFT code, r²SCAN single point, 4 runs: from 24 s (24 atoms, 36 k-points) to 1.8 min (96 atoms, 1 k-point) on 4 vCPUs, summing to 4.2 min.", "Our DFT code, HSE06 single point with band energies (24 atoms, 64 k-points, bands at 1 k-point): 2.7 min on 32 vCPUs (AMD EPYC).", "Our DFT code, r²SCAN single point with band energies (24 atoms, 64 k-points, bands at 4 k-points): 1.7 min on 4 vCPUs (Intel Xeon).", "Our DFT code, r²SCAN DFPT permittivity and Born charges with their ground state (24 atoms, 30 k-points): 5.7 min on 16 vCPUs (AMD EPYC).", "Our DFT code, r²SCAN DFPT Γ-point phonons with their ground state (24 atoms, 30 k-points): 79 min on 16 vCPUs (AMD EPYC).", "pydefect, finite-size charge corrections, 9 runs: 2 s each on 4 vCPUs (AMD EPYC), summing to 18 s.", "Its runs, timed or not, include those on the perfect crystal, and any on an element, but not those behind its hull of competing phases."]}}